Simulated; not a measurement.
{"formula": "BiFeO3", "space_group": "P4mm", "property": "refractive index and optical absorption", "method": {"name": "r²SCAN+U by independent particles, moved to HSE06's gap, without excitons, local fields, phonons or spin–orbit coupling", "program": "dft", "known_error": "We have no test on magnets, and in our tests on 54 other crystals with direct gaps over 1.2 eV, it missed the refractive index measured below the gap by 3% on average."}, "notes": ["In a magnet one shift for all transitions is crude, and those within an ion's own shell, which colour many such crystals, are missing. If p, d or f levels of Bi form a band edge, spin–orbit coupling mixes them, which can brighten a weak or forbidden transition, though not one that parity forbids.", "Spin–orbit coupling, which is left out, narrows the band gap by an estimated 0.27 eV, and may move the onsets by as much.", "The onsets share the error of HSE06's gap. In our tests on 44 magnetic insulators of 3d metals, HSE06 missed the measured gap, mostly an edge of absorption, by 0.7 eV on average, and was usually too wide.", "The remaining notes are on the crystal's structure and ground state.", "In our tests on oxides, the gap in r²SCAN with a U missed measured ones by 0.5 eV on average, and was about as often too wide as too narrow.", "With spin–orbit coupling a gap in r²SCAN+U is usually too narrow, so it needn't be nearer the real one than the gap without.", "r²SCAN+U can choose the wrong magnetic order, or give one to a crystal that really has none."], "caution": "Some of these results are doubtful; see the notes after them.", "structure": {"cell": {"a": 3.721, "c": 4.788}, "sites": [["Bi", "1a", 0, 0, 0], ["Fe", "1b", 0.5, 0.5, 0.4299], ["O", "1b", 0.5, 0.5, 0.8123], ["O", "2c", 0.5, 0, 0.2826]], "relaxed_in": "r²SCAN+U (U = 2.5 eV on Fe)", "starting_structure": "a calculated one from the Open Quantum Materials Database"}, "values": {"refractive_index_at_long_wavelengths": 2.37, "electronic_permittivity": 5.62, "refractive_index_at_589_nm": 2.48, "refractive_index_at_589_nm_by_polarisation": {"across c": 2.5, "along c": 2.44}, "birefringence_at_long_wavelengths": 0.055, "birefringence_at_589_nm": 0.061, "abbe_number": 16, "onset_of_direct_absorption_at_1_per_μm_eV": 3.48, "onset_above_band_gap_eV": 0.74, "onset_of_direct_absorption_at_10_per_μm_eV": 3.92, "direct_absorption_at_589_nm_per_μm": 0, "efficiency_of_an_ideal_solar_cell_0.5_μm_thick_by_direct_absorption_percent": 1.1}, "measured": ["Measured on BiFeO3 (R3c): refractive index 2.6 (film, at 635 nm, approximate, on quartz, grown at 700 °C, transmission).", "Measured on BiFeO3 (rhombohedral 3m perovskite, R3c): refractive index 2.836 (film, 47 nm, at 800 nm, in the basal plane, spectroscopic ellipsometry).", "Measured on BiFeO3 (R3c): refractive index 3.22 (at 600 nm, 298 K, polycrystalline film, graded-index model, spectroscopic ellipsometry).", "Measured on BiFeO3 (R3c): refractive index 2.91 (at 1550 nm, 298 K, polycrystalline film, spectroscopic ellipsometry).", "Measured on BiFeO3 (perovskite, R3c): refractive index 3.22 (at 600 nm, polycrystalline film with some voids, graded-index fit, spectroscopic ellipsometry).", "Measured on FeBiO3 (R3c): size of the birefringence 0.34 (at 550 nm, optically negative, 297 K, retardation measured on an oblique cut)."], "ground_state": {"method": "r²SCAN+U", "program": "dft", "energy_above_hull_meV_per_atom": 19, "magnetic_order": "antiferromagnetic"}, "notes_on_the_results": {"notes": ["Every transition is moved up by 0.83 eV, which makes the least direct gap 3.21 eV, as in HSE06. The band gap in HSE06 is 2.74 eV, and without phonons nothing is absorbed between the two.", "The transition across r²SCAN+U's least direct gap is forbidden or nearly so: its Kane energy 2|p|²/m is under 0.01 eV. The first transition at that point whose mean Kane energy is 1 eV or more lies 1.23 eV higher.", "The polarisations' onsets lie close together: their spread, from where one reaches 1 per μm to where all do, is 0.05 eV.", "Up to 10 eV, the mean ε₂, smoothed, has peaks of 7.0 at 5.2 eV, 7.4 at 5.7 eV, 9.0 at 6.4 eV and 8.0 at 7.4 eV.", "Sunlight (AM1.5G) offers 3.6 mA/cm² above the band gap of 2.74 eV, of which a film 500 nm thick on a mirror, with no reflection at its front, absorbs 0.5. With only the radiative loss of a perfect absorber with that gap, a film's efficiency would be 1.1%. That counts only direct absorption. With so indirect a gap a real film also absorbs with a phonon's help, as silicon does, and could be far more efficient.", "The remaining notes are on the crystal's structure and ground state.", "Another structure of this formula, a measured one (COD 2102909) in space group R3c, lies 15 meV per atom below the crystal."]}, "run_times": {"this_property": ["HSE06 single point with band energies (10 atoms, 54 k-points, bands at 2 k-points, spin-polarised): 44 s on 16 vCPUs (AMD EPYC).", "r²SCAN+U single point with independent-particle optics, 2 runs (10 atoms, 288 k-points, spin-polarised): 92 s (1 k-point for the optics, 25 empty bands) and 8.3 min (40 empty bands) on 4 vCPUs.", "Together these used 51 vCPU-minutes."]}}